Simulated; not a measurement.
{"formula": "YRh2B2", "space_group": "Fddd", "property": "optical response and colour of a metal", "method": {"name": "r²SCAN", "program": "dft", "known_error": "In our tests on 21 metals, its reflectance near 633 nm missed the measured one by 4 percentage points in the median, but by 19 to 28 in copper, TiN and AuAl₂, and in an earlier test by 38 in VN."}, "notes": ["The spectrum is that of independent particles, without local fields or spin–orbit coupling. The free electrons' damping isn't calculated, but taken as 0.1 eV. The transitions between bands are smeared by 0.1 eV, and their lifetimes, which would smooth peaks and dips, are left out.", "A reflectance is a flat surface's at normal incidence, and the colour is that of its mirror reflection in daylight. They and ε are means over polarisations. The film is free-standing and has that mean ε, and the sunlight is AM1.5G. The sphere is far smaller than the wavelength, and a value for a range is a mean over photon energy. The dip is the lowest clear local minimum from 390 to 750 nm, and its place is only rough.", "The lowest plasmon is taken as the first energy at which ε₁ rises through zero with an ε₂ under 2, or under 5 if that zero is sharp. The strongest peak of energy loss can lie far higher. Over 8 eV ε₁ often grazes zero, so the plasmon can be many eV wide, and another zero could have counted. Its energy hasn't been tested against measurement."], "caution": "The crystal's structure or ground state is in some doubt; see the notes after the results.", "structure": {"origin_choice": 2, "cell": {"a": 6.19, "b": 9.138, "c": 10.078}, "sites": [["Y", "8a", 0.125, 0.125, 0.125], ["Rh", "16g", 0.125, 0.125, 0.4915], ["B", "16f", 0.125, 0.4403, 0.125]], "relaxed_in": "r²SCAN", "starting_structure": "a calculated one from the Open Quantum Materials Database"}, "values": {"unscreened_plasma_energy_of_free_electrons_eV": 3.89, "least_unscreened_plasma_energy_over_polarisations_eV": 3.05, "polarisation_of_plasmon_and_onset": "along a", "lowest_plasmon_eV": 12.45, "interband_onset_eV": null, "reflectance_percent": {"450 nm": 47, "550 nm": 41, "633 nm": 40, "650 nm": 40}, "permittivity_at_633_nm": {"ε1": 6.9, "ε2": 12}, "dip_in_reflectance": {"wavelength_nm": 660, "reflectance_percent": 40}, "interband_ε2": {"0.5 eV": 50, "0.75 eV": 27, "1 eV": 16, "1.25 eV": 12, "1.5 eV": 13, "2 eV": 13, "3 eV": 13, "5 eV": 8.5}, "colour_CIELAB": {"L*": 71, "a*": 0, "b*": -5, "C*": 5}, "sunlight_absorbed_by_an_opaque_piece_percent": 50, "daylight_through_a_10_nm_film_percent": 31, "width_of_hyperbolic_range_eV": 0.0, "absorption_of_a_small_sphere_in_water_um2_per_um3": {"400 to 700 nm": 14, "700 to 1350 nm": 8.7}, "mean_interband_ε2_from_800_to_2500_nm": 21}, "ground_state": {"method": "r²SCAN", "program": "dft", "energy_above_hull_meV_per_atom": 24, "magnetic_order": "none"}, "notes_on_the_results": {"notes": ["The free electrons' plasma energy is 3.89 eV (5.1 along a, 3.0 along b and 3.3 along c). The plasmon is given for light polarised along a, where the crystal conducts best. That polarisation's ε₁ first rises through zero at 1.60 eV, but with an ε₂ of 8.3 that is too damped to count as a plasmon. The lowest zero that is sharp, or has little loss, is the plasmon at 12.45 eV.", "Up to 8 eV, the mean ε₂ of the transitions between bands has a local peak of 16 at 2.6 eV. For light polarised along a, the ε₂ of the transitions between bands is already over 1 at 0.3 eV, the lowest energy that is looked at, so no onset is given. A clear window, in which it stays under 1 just above the plasmon, is looked for only where the plasmon lies under 5 eV.", "At 633 nm, depending on the polarisation, it reflects 35% along a, 42% along b and 43% along c, a contrast of 7 points by the unrounded values.", "The absorption of a small sphere of it in water has no strong, clear peak between 0.5 and 5 eV, but rises to 46 μm² per μm³ by 5 eV. The sphere's plasmon needs ε₁ near −3.5 and a small ε₂.", "From 0.89 eV to 1.59 eV, ε₁ is negative for one polarisation and positive for another, and that is the widest of several such stretches. But to count as hyperbolic it has to be larger in size than ε₂ in both, and no such range is 0.05 eV wide. Within that stretch it comes nearest at 1.24 eV, where ε is −9.1 + 9.5i along a, 0.52 + 11i along b and 7.8 + 18i along c.", "The remaining notes are on the crystal's structure and ground state.", "Learned potentials relaxed some other structures of this formula and put them higher, and DFT didn't calculate them, so one may still be lower."]}, "run_times": {"this_property": ["r²SCAN single point with independent-particle optics (10 atoms, 8×8×8 k-mesh, 128 bands, k·p interpolation between the k-points): 2.1 min on 4 vCPUs (AMD EPYC)."]}}